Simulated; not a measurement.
{"formula": "V2O5", "space_group": "C2/m", "property": "point defect", "of": {"defect": "interstitial O"}, "method": {"name": "r²SCAN+rVV10 supercell at one k-point, searched from several starting structures in PBEsol, corrected for its size, and set against HSE06's band edges", "program": "VASP 6.6.1, with our DFT code for the band edges and the permittivity, and pydefect 0.10.1 for the correction", "known_error": "This sort of defect wasn't checked systematically, but donors' levels deeper than 0.1 eV were 0.4 eV from measured ones on average, and anion vacancies' 0.6 eV; formation energies were 0.5 eV off for Schottky and Frenkel pairs, nearly all in halides, and a like calculation of neutral oxygen vacancies was 0.8 eV off."}, "notes": ["Charges from +4 to −2 were calculated, in a supercell of 70 atoms whose images lie 10.4 Å apart. There, at one mean-value k-point, away from Γ, VASP relaxed 22 defect structures with PBEsol, and then, with r²SCAN+rVV10, the best at each charge that the defect held. A relaxation stops, often at its first step in the second functional, once it is predicted to gain under 4 meV more in the first or 8 meV in the second, and that gain is counted. One that runs out of steps may have up to 50 meV left. The size correction (after Kumagai and Oba) uses a static permittivity of 5 to 25 by axis.", "The remaining notes are on the crystal's structure and ground state.", "The gap in r²SCAN+rVV10 is typically 20 to 30% too narrow, by our tests."], "caution": "The crystal's structure or ground state is in some doubt; see the notes after the results.", "structure": {"cell": {"a": 11.509, "b": 3.539, "c": 4.241, "beta": 90.38}, "sites": [["V", "4i", 0.1483, 0, 0.1091], ["O", "2a", 0, 0, 0], ["O", "4i", 0.1467, 0, 0.4811], ["O", "4i", 0.3186, 0, 0.9988]], "relaxed_in": "r²SCAN+rVV10", "starting_structure": "a calculated one from the Materials Project"}, "values": {"host_band_gap_eV": 3.14, "stable_charges": [4, 2, 0, -2], "further_charges_may_be_stable": true, "transition_levels": [{"charges": "+4/+2", "above_valence_band_eV": null, "below_conduction_band_eV": null}, {"charges": "+2/0", "above_valence_band_eV": 1.78, "below_conduction_band_eV": 1.36}, {"charges": "0/-2", "above_valence_band_eV": 2.71, "below_conduction_band_eV": 0.42}], "formation_energy_with_fermi_level_at_valence_band_top_eV": {"+4": null, "+3": -1.84, "+2": null, "+1": 0.42, "0": 2.15, "-1": 5.33, "-2": 7.58}, "formation_energy_with_fermi_level_in_mid_gap_eV": null, "growth_for_these_energies": {"chemical_potentials_from_elements_at_0_K_eV": {"O": -1.07}, "in_equilibrium_with": ["solid V₃O₇ from the Materials Project"]}, "unpaired_electrons": {"+4": 0, "+2": 2, "0": 0, "-2": 0}, "capture_of_a_carrier": {"charge_before": 0, "captures": "hole", "zero_phonon_line_eV": 1.73, "relaxation_energy_eV": null, "mean_phonon_energy_meV": null, "huang_rhys_factor": null, "classical_barrier_to_nonradiative_capture_eV": null, "emission_peak_if_radiative_eV": null, "emission_width_at_300_K_eV": null}}, "ground_state": {"method": "r²SCAN+rVV10", "program": "our DFT code", "energy_above_hull_meV_per_atom": 15, "magnetic_order": "none"}, "notes_on_the_results": {"notes": ["Aligned by the mean electrostatic potential, HSE06's valence-band top lies 0.67 eV below r²SCAN+rVV10's, and its conduction-band bottom 0.59 eV above r²SCAN+rVV10's, whose gap is 1.87 eV with the supercell's settings. Unless it is said below, a deep level stays put while those edges move, so its depth changes by that edge's shift.", "The level (+2/0) takes more than one electron at once, but there the charge +1 lies 0.05 eV higher, so near that a negative U isn't shown. The level (0/−2) takes more than one electron at once (negative U), and there the charge −1 lies 0.46 eV higher.", "At a charge of −2, it has 2 V at 1.79 to 1.94 Å. At a charge of 0, it has 1 O at 1.44 Å, and one O atom has moved 0.7 Å away from it. At a charge of +2, with two unpaired electrons and 95% of the atoms' spin on two O, it has 1 O at 1.22 Å, and one V atom has moved 1.0 Å away from it. At a charge of +4, it has 2 O at 1.29 Å, and 2 V atoms have moved 1.1 Å away from it.", "By these energies the crystal can't form from O₂ at 1000 K and 1 bar (−1.10 eV for O), so the growth that needs the least of that gas is taken, whether or not it is the best. From its element at 0 K, whatever else that would form, it costs 1.07 eV less.", "At a charge of 0 the defect can capture a hole from the valence-band top, which frees 1.73 eV. The energy that the atoms then give to phonons is uncertain, since before they move the captured carrier may lie partly in a band, so it isn't given, and nor is what follows from it. Any error in HSE06's gap passes into these energies. This capture is at the level (+1/0), 1.73 eV above the valence-band top and 1.40 eV below the conduction-band bottom. That isn't among the levels above, since the state at a charge of +1 misses being stable by 0.05 eV where it comes nearest. In that state, with one unpaired electron and 83% of the atoms' spin on two O, it has 1 O at 1.30 Å. The hole is taken from its band's edge, though by this method it first traps itself in this crystal, by 0.32 eV, which would lower the zero-phonon line by as much.", "Where this defect's charge is +4, +3 or +2, an atom has left its site, or a carrier lies some way off, so the defect has no clear centre. The size correction's point charge is then put at whichever of several places, among the defect's parts, makes the correction largest. One point charge describes so extended a defect only roughly, so those energies and their levels are less sure.", "With the Fermi level near enough to the valence-band top its energy may be below zero, and if so it would form until it had pushed the Fermi level back.", "The level (+4/+2) lies inside r²SCAN's own valence band, and would leave the gap if it moved with that edge to HSE06's. The level (0/−2) lies inside r²SCAN's own conduction band, and would leave the gap if it moved with that edge to HSE06's. Each charge's spin was chosen in PBEsol, at a k-point that splits degenerate levels, so a higher one may be the true one. Only its likeliest places were calculated, so a lower one may have been missed. Only the nearest neighbours are listed, so longer bonds may be left out. In such a compound of V, HSE06's gap may be too wide as well as too narrow, and the levels' depths err with it. The edges' error also passes into the formation energies of charged states, and of those with a shallow or localised carrier.", "At one or more charges, the potentials at the distant atoms, on which the correction for the supercell's size is aligned, disagree among themselves. So that correction is unusually uncertain there, and the values that it's likeliest to spoil aren't given.", "The remaining notes are on the crystal's structure and ground state.", "The crystal's relaxation began in space group P-1 with 14 atoms in the primitive cell, and ended within 0.03 Å of the higher symmetry of space group C2/m.", "The crystal lies 15 meV per atom above another structure of this formula, one from our own calculations in space group P4/n."]}, "run_times": {"this_property": ["Our DFT code, r²SCAN single point, 2 runs (7 atoms): 4 s (120 k-points) and 8 s (480 k-points) on 4 vCPUs (AMD EPYC).", "Our DFT code, r²SCAN single point with band energies, 3 runs (7 atoms): from 4 s (192 k-points, bands at 4 k-points) to 7 s (120 k-points, bands at 165 k-points) on 4 vCPUs, summing to 16 s.", "Our DFT code, HSE06 single point with band energies (7 atoms, 120 k-points, bands at 3 k-points): 30 s on 16 vCPUs (AMD EPYC).", "Our DFT code, r²SCAN DFPT Γ-point phonons, permittivity and Born charges with their ground state (7 atoms, 200 k-points, further k-points of its own for the field's response): 40 s on 4 vCPUs (Intel Xeon 6975P-C).", "pydefect, finite-size charge corrections, 26 runs: 1 to 3 s each on 4 vCPUs, summing to 52 s.", "Its runs, timed or not, include those on the perfect crystal, and any on an element, but not those behind its hull of competing phases."]}}